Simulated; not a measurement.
{"formula": "Ag2CuAuF6", "space_group": "P-1", "property": "refractive index and optical absorption", "method": {"name": "r²SCAN by independent particles, moved to HSE06's gap, without excitons, local fields, phonons or spin–orbit coupling", "program": "dft", "known_error": "We have no test on magnets, and in our tests on 54 other crystals with direct gaps over 1.2 eV, it missed the refractive index measured below the gap by 3% on average."}, "notes": ["The onsets share the error of HSE06's gap. In our tests on 44 magnetic insulators of 3d metals, HSE06 missed the measured gap, mostly an edge of absorption, by 0.7 eV on average, and was usually too wide.", "The remaining notes are on the crystal's structure and ground state.", "r²SCAN can choose the wrong magnetic order, or give one to a crystal that really has none."], "caution": "Some of these results are doubtful; see the notes after them.", "structure": {"cell": {"a": 5.114, "b": 5.665, "c": 5.63, "alpha": 116.84, "beta": 89.62, "gamma": 108.71}, "sites": [["Ag", "2i", 0.3011, 0.4908, 0.7092], ["Cu", "1a", 0, 0, 0], ["Au", "1f", 0.5, 0, 0.5], ["F", "2i", 0.1156, 0.8016, 0.5841], ["F", "2i", 0.2548, 0.3573, 0.0796], ["F", "2i", 0.2859, 0.9154, 0.1352]], "relaxed_in": "r²SCAN", "starting_structure": "a calculated one from the Alexandria database"}, "values": {"refractive_index_at_long_wavelengths": 1.99, "electronic_permittivity": 3.94, "refractive_index_at_589_nm": 2.16, "refractive_index_at_589_nm_by_polarisation": {"at 31° from b": 1.93, "at 45° from a": 2.23, "at 43° from c": 2.31}, "birefringence_at_long_wavelengths": 0.245, "birefringence_at_589_nm": 0.382, "abbe_number": null, "onset_of_direct_absorption_at_1_per_μm_eV": 2.62, "onset_above_band_gap_eV": 0.06, "onset_of_direct_absorption_at_10_per_μm_eV": 2.64, "direct_absorption_at_589_nm_per_μm": 0, "efficiency_of_an_ideal_solar_cell_0.5_μm_thick_by_direct_absorption_percent": 9.9}, "ground_state": {"method": "r²SCAN", "program": "dft", "energy_above_hull_meV_per_atom": 68, "magnetic_order": "antiferromagnetic"}, "notes_on_the_results": {"notes": ["Every transition is moved up by 1.60 eV, which makes the least direct gap 2.62 eV, as in HSE06. The band gap in HSE06 is 2.56 eV, and without phonons nothing is absorbed between the two.", "The transition across r²SCAN's least direct gap is weak: its Kane energy 2|p|²/m is 0.07 eV, as a mean over polarisations. No transition at that point up to 3.0 eV higher has a mean Kane energy of 1 eV. But absorption is strong just above that gap, so the transition across the least direct gap doesn't describe the edge.", "The polarisations' onsets lie close together: their spread, from where one reaches 1 per μm to where all do, is 0.06 eV.", "Up to 10 eV, the mean ε₂, smoothed by 0.1 eV, has peaks of 2.6 at 2.7 eV, 3.7 at 3.3 eV and 2.5 at 7.2 eV.", "The mean index rises by 0.3983 from 656 to 486 nm, for an Abbe number of 2.9, which doesn't count, since the crystal absorbs at or near those wavelengths.", "Sunlight (AM1.5G) offers 5.5 mA/cm² above the band gap of 2.56 eV, of which a film 500 nm thick on a mirror, with no reflection at its front, absorbs 4.8 by direct transitions. With only the radiative loss of a perfect absorber with that gap, a film's efficiency would be 9.9%. That is as uncertain as the absorption near the edge.", "The shift exceeds the gap that it corrects, so the strength of the absorption near the edge is uncertain. Where that absorption is strong, the index is uncertain too, even at long wavelengths. In a magnet one shift for all transitions is crude, and those within an ion's own shell, which colour many such crystals, are missing. If p, d or f levels of Au form a band edge, spin–orbit coupling mixes them, which can brighten a weak or forbidden transition, though not one that parity forbids.", "The remaining notes are on the crystal's structure and ground state.", "Without a U, the gap in r²SCAN of a compound with moments on an open d shell can be several times too narrow."]}, "run_times": {"this_property": ["HSE06 single point with band energies (20 atoms, 32 k-points, bands at 5 k-points, spin-polarised): 70 s on 16 vCPUs (AMD EPYC).", "r²SCAN single point with independent-particle optics (20 atoms, 144 k-points, 177 bands, k·p interpolation between the k-points, spin-polarised): 85 s on 16 vCPUs (AMD EPYC).", "r²SCAN single point with independent-particle optics (20 atoms, 144 k-points, 1 k-point for the optics, 26 empty bands, spin-polarised): 86 s on 16 vCPUs (AMD EPYC).", "Together these used 64 vCPU-minutes."]}}